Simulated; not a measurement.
{"formula": "RaBiPtO6", "space_group": "P312", "property": "band gap", "method": {"name": "HSE06, without phonons or spin–orbit coupling", "program": "dft", "known_error": "In our one test on a magnet of a 4d or 5d metal HSE06's gap was about 2 eV wider than the measured one, and in 44 magnetic insulators of 3d metals it missed by 0.7 eV on average."}, "notes": ["Whether the gap is direct is judged in the zone of the magnetic cell, which is twice as large as the crystal's primitive cell and folds its bands.", "Spin–orbit coupling, which is left out, may narrow or close this gap.", "In our tests on 266 insulators with bismuth, it took 0.45 eV off the gap in the median, and up to 1.7.", "The remaining notes are on the crystal's structure and ground state.", "Nearly all the compounds of Ra from which the hull is built are copies of like elements' compounds, so a missing competing phase is likelier than usual.", "The magnetic orders were compared without spin–orbit coupling, which is strong on Pt, and can change which is lowest.", "r²SCAN can choose the wrong magnetic order, or give one to a crystal that really has none."], "caution": "Some of these results are doubtful; see the notes after them.", "structure": {"cell": {"a": 5.461, "c": 5.955}, "sites": [["Ra", "1a", 0, 0, 0], ["Bi", "1d", "1/3", "2/3", 0.5], ["Pt", "1f", "2/3", "1/3", 0.5], ["O", "6l", 0.3887, 0.022, 0.6905]], "relaxed_in": "r²SCAN", "starting_structure": "a guess, made by putting other elements into another crystal's structure, with its cell estimated from like compounds, by learned potentials and a fit to DFT's volumes"}, "values": {"band_gap_eV": 1.2, "gap_type": "indirect", "least_direct_gap_eV": 1.35, "band_gap_with_spin_orbit_eV": null, "sizes_of_the_largest_moments_within_atomic_spheres_μB": {"Pt": 0.33, "O": 0.22}}, "ground_state": {"method": "r²SCAN", "program": "dft", "energy_above_hull_meV_per_atom": 33, "band_gap_eV": 0.09, "band_gap_with_spin_orbit_eV": 0.09, "magnetic_order": "antiferromagnetic", "kind_of_order_is_decided_in_this_method": false}, "notes_on_the_results": {"notes": ["HSE06 can hold up moments and open a false gap in a compound of a 4d or 5d metal that is really a metal, as many ruthenates and molybdates are.", "HSE06 with spin–orbit coupling isn't set up here for magnets. The change that the coupling makes in r²SCAN would leave a gap of 1.20 eV, but what it does to this partly filled shell there needn't hold in HSE06.", "The remaining notes are on the crystal's structure and ground state.", "The magnetic order is undecided, since the lowest states are too close to rank with confidence.", "A distortion to a lower symmetry strains the crystal by up to 1.7% and shifts atoms by up to 0.04 Å, which is averaged out in the structure that is given."]}, "run_times": {"this_property": ["HSE06 single point with band energies, 2 runs (18 atoms, 30 k-points, spin-polarised): 75 s (bands at 5 k-points) and 1.7 min (bands at 6 k-points) on 32 vCPUs (Intel Xeon)."]}}